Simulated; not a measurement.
{"formula": "GaNbF6", "space_group": "P312", "property": "infrared spectrum", "method": {"name": "r²SCAN, from the harmonic vibrations at Γ and the Born charges", "program": "dft", "known_error": "In our tests of r²SCAN on 200 measured infrared and Raman lines of 41 crystals, half of the frequencies were within 1.6% and nine in ten within 7%, soft ones worst, but no intensity was compared with a measurement."}, "notes": ["By symmetry, the optical modes are 3A1, seen in Raman spectra alone; 4A2, seen in infrared spectra alone; and 7E, seen in both Raman and infrared spectra.", "Only a few kinds of bond are examined in naming a mode's motion, so it may also stretch others.", "The lines are at their harmonic, transverse frequencies, and a negative one is imaginary. Stability away from Γ wasn't calculated. Intensities are areas, averaged over directions and for a mole of the formula as it's written. A relative one has the largest as 100, and is null where symmetry forbids the line. Brackets give the direction of the field that is absorbed. Only the main shares of the kinetic energy are given.", "The remaining notes are on the crystal's structure and ground state.", "The gap of a halide in r²SCAN is typically 25 to 35% too narrow, by our tests."], "caution": "Some of these results are doubtful; see the notes after them.", "values": {"infrared_active_lines": 11, "strongest_line_cm-1": null, "as_calculated_for_the_unstable_structure": {"strongest_line_cm-1": 562, "its_intensity_km_per_mol": 1468, "total_intensity_km_per_mol": 3350, "highest_polar_longitudinal_frequency_cm-1": 697, "lines": [{"frequency_cm-1": -55, "symmetry": "A2 (∥ c)", "relative_intensity": 20, "raman_active": false, "kinetic_energy": "F 55%, Ga 44%"}, {"frequency_cm-1": 35, "symmetry": "E (⊥ c)", "relative_intensity": 0, "raman_active": true, "kinetic_energy": "F 85%", "motion": "turns NbF₆ groups"}, {"frequency_cm-1": 56, "symmetry": "A2 (∥ c)", "relative_intensity": 1, "raman_active": false, "kinetic_energy": "F 70%, Ga 28%", "motion": "turns NbF₆ groups"}, {"frequency_cm-1": 65, "symmetry": "E (⊥ c)", "relative_intensity": 10, "raman_active": true, "kinetic_energy": "Ga 60%, F 34%"}, {"frequency_cm-1": 115, "symmetry": "E (⊥ c)", "relative_intensity": 1, "raman_active": true, "kinetic_energy": "F 98%", "motion": "bends NbF₆ groups"}, {"frequency_cm-1": 145, "symmetry": "A1", "relative_intensity": null, "raman_active": true, "kinetic_energy": "F 100%", "motion": "bends NbF₆ groups"}, {"frequency_cm-1": 213, "symmetry": "E (⊥ c)", "relative_intensity": 13, "raman_active": true, "kinetic_energy": "F 71%, Nb 29%", "motion": "bends NbF₆ groups"}, {"frequency_cm-1": 224, "symmetry": "A2 (∥ c)", "relative_intensity": 3, "raman_active": false, "kinetic_energy": "F 67%, Nb 31%", "motion": "bends NbF₆ groups"}, {"frequency_cm-1": 261, "symmetry": "E (⊥ c)", "relative_intensity": 0, "raman_active": true, "kinetic_energy": "F 99%", "motion": "bends NbF₆ groups"}, {"frequency_cm-1": 272, "symmetry": "A1", "relative_intensity": null, "raman_active": true, "kinetic_energy": "F 100%", "motion": "bends NbF₆ groups"}, {"frequency_cm-1": 531, "symmetry": "E (⊥ c)", "relative_intensity": 12, "raman_active": true, "kinetic_energy": "F 99%", "motion": "stretches Nb–F antisymmetrically"}, {"frequency_cm-1": 562, "symmetry": "E (⊥ c)", "relative_intensity": 100, "raman_active": true, "kinetic_energy": "F 73%, Nb 27%", "motion": "stretches Nb–F antisymmetrically"}, {"frequency_cm-1": 583, "symmetry": "A2 (∥ c)", "relative_intensity": 67, "raman_active": false, "kinetic_energy": "F 67%, Nb 32%", "motion": "stretches Nb–F antisymmetrically"}, {"frequency_cm-1": 660, "symmetry": "A1", "relative_intensity": null, "raman_active": true, "kinetic_energy": "F 100%", "motion": "stretches Nb–F symmetrically"}]}}, "structure": {"cell": {"a": 5.3, "c": 5.81}, "sites": [["Ga", "1a", 0, 0, 0], ["Nb", "1d", "1/3", "2/3", 0.5], ["F", "6l", 0.0415, 0.3747, 0.3079]], "relaxed_in": "r²SCAN", "starting_structure": "a calculated one from the Alexandria database"}, "ground_state": {"method": "r²SCAN", "program": "dft", "energy_above_hull_meV_per_atom": 75, "magnetic_order": "none"}, "notes_on_the_results": {"notes": ["No line or strength counts as a value, since the structure is unstable.", "The Born charges, as means over directions and each element's atoms, are 1.88 for Ga, 5.57 for Nb and −1.24 for F. A line's dipole needn't follow from the mean Born charges, since their principal values run from 1.52 to 2.59 for Ga and from −2.54 to −0.52 for F.", "An imaginary frequency means that in r²SCAN the crystal would distort along that vibration. Moving the atoms along the vibration at 55i cm⁻¹ would lower the space group to P3."]}, "run_times": {"this_property": ["r²SCAN DFPT Γ-point phonons, permittivity and Born charges with their ground state (8 atoms, 81 k-points, further k-points of its own for the field's response): 17 s on 16 vCPUs (Intel Xeon)."]}}